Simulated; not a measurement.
{"formula": "TiTaMoRu", "space_group": "F-43m", "property": "orbital make-up of the electronic states", "method": {"name": "r²SCAN, with Löwdin's projections of the states", "program": "our DFT code", "known_error": "In our tests on 61 crystals, our DFT code and VASP agreed within 0.05 eV on a centre and 1 point on a share nine times in ten, but another choice of orbitals often changes a share by 10 to 60% of itself, and typically moves a centre by 0.1 eV, or by 0.3 for an early metal's d and 0.7 for a metal's p."}, "notes": ["Our DFT code projects the states on free atoms' orbitals, made orthogonal by Löwdin's method, and our own script averages over energy, so counts and shares are approximate.", "A shell's centre is the mean energy of the middle 80% of its filled states, over all its element's atoms, and its marks are the means around their 10% and 90% points. Its count includes its share of the bonds, so a formally empty shell has one too.", "Energies are from the Fermi level, and states are counted down to −12 eV, or −17 for Ti 3d, Ta 5d and Mo 4d. A shell may have gaps between its marks, so its centre is a mean and needn't be a level. Weight in a distant band can pull a mark far out, and the centre too.", "Densities of states are of both spins, and are converged to about 5%, except beside narrow peaks and in dips. Those at the Fermi level are averaged over about 0.1 eV, so beside a steep edge they take in its tail.", "The rest of the states lies in shells that aren't named, such as most elements' outer s, or in no orbital, as between the atoms. Most metals' empty p shells aren't projected on, so their neighbours' counts and shares take in part of that weight.", "These states are calculated without spin–orbit coupling, which would split Ta 5d."], "values": {"filled_shells": {"Ti 3d": {"electrons_per_atom": 2.8, "centre_eV": -1.82, "lower_mark_eV": -4.0, "upper_mark_eV": -0.4}, "Ta 5d": {"electrons_per_atom": 3.9, "centre_eV": -2.46, "lower_mark_eV": -4.1, "upper_mark_eV": -0.7}, "Mo 4d": {"electrons_per_atom": 5.5, "centre_eV": -1.85, "lower_mark_eV": -4.0, "upper_mark_eV": -0.5}, "Ru 4d": {"electrons_per_atom": 7.3, "centre_eV": -2.74, "lower_mark_eV": -4.1, "upper_mark_eV": -0.9}}, "states_at_the_fermi_level_per_eV_per_atom": 0.87, "mean_states_per_eV_per_atom_in_ranges_from_the_fermi_level": {"−1.5 to 0 eV": 1.29, "−0.3 to 0 eV": 0.8, "0 to 0.3 eV": 0.57, "0 to 1.5 eV": 0.44}, "shares_at_the_fermi_level_percent": {"Mo 4d": 37, "Ru 4d": 27, "Ti 3d": 13, "Ta 5d": 10, "the rest": 13}, "states_at_the_fermi_level_per_eV_per_atom_of_its_element": {"Ti 3d": 0.46, "Ta 5d": 0.34, "Mo 4d": 1.29, "Ru 4d": 0.92}}, "structure": {"cell": {"a": 6.29}, "sites": [["Ti", "4a", 0, 0, 0], ["Ta", "4b", 0.5, 0.5, 0.5], ["Mo", "4c", 0.25, 0.25, 0.25], ["Ru", "4d", 0.75, 0.75, 0.75]], "relaxed_in": "r²SCAN", "starting_structure": "a calculated one from the Alexandria database"}, "ground_state": {"method": "r²SCAN", "program": "our DFT code", "energy_above_hull_meV_per_atom": 80, "magnetic_order": "none"}, "notes_on_the_results": {"notes": ["Within 1.5 eV of the Fermi level the density of states, per eV and atom and averaged over about 0.1 eV, is highest (1.66) at −1.20 eV. It stays above half of that from −1.63 to −0.33 eV, which reaches beyond those 1.5 eV. Within 1.5 eV of the Fermi level it is lowest (0.15) at +0.45 eV."]}, "run_times": {"this_property": ["Our DFT code, r²SCAN single point with density of states (4 atoms, 10×10×10 k-mesh, 18×18×18 k-mesh for the density of states): 20 s on 4 vCPUs (AMD EPYC)."]}}